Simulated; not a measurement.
{"formula": "Ni2MnSe6", "space_group": "C2/m", "property": "plasma frequency and Fermi velocity", "method": {"name": "r²SCAN+rVV10", "program": "The DFT code and BoltzTraP2 26.3.1", "known_error": "In our tests on 28 metals, its plasma frequencies missed the measured ones by 13% in the median and were mostly too high, most of all in the magnets Fe and FeSn, at 1.7 and 2.6 times the measured."}, "notes": ["BoltzTraP2 interpolated the bands from 2482 irreducible k-points. The sums over the Fermi surface are at 300 K, without spin–orbit coupling. The plasma frequency is Drude's, unscreened. All electrons are taken to have one mean free path λ, which isn't calculated. Correlations that make electrons heavier are left out.", "These are the figures of the magnetic order that is given, and can change much with that order.", "The remaining notes are on the crystal's structure and ground state.", "Without a U, r²SCAN+rVV10 can turn an insulating sulfide or selenide with moments into a metal, as r²SCAN did GaV₄S₈ in our tests, though most such metals had no gap in HSE06 either.", "r²SCAN+rVV10 can give a metal moments that are too large, or that the real one lacks, and can choose the wrong order."], "caution": "The crystal's structure or ground state is in some doubt; see the notes after the results.", "values": {"plasma_frequency_eV": 2.45, "rms_fermi_velocity_1e5_m_per_s": 4.03, "resistivity_times_mean_free_path_1e-16_ohm_m2": 35.1, "lowest_plasma_frequency_eV": 2.36, "highest_plasma_frequency_eV": 2.55, "resistivity_times_mean_free_path_along_best_axis_1e-16_ohm_m2": 34.2, "resistivity_times_mean_free_path_along_worst_axis_1e-16_ohm_m2": 36.7, "spin_polarisation_of_current_percent": 62}, "structure": {"cell": {"a": 11.382, "b": 3.516, "c": 11.525, "beta": 128.93}, "sites": [["Ni", "4i", 0.3326, 0, 0.6658], ["Mn", "2a", 0, 0, 0], ["Se", "4i", 0.1004, 0, 0.4208], ["Se", "4i", 0.2449, 0, 0.255], ["Se", "4i", 0.4239, 0, 0.091]], "relaxed_in": "r²SCAN+rVV10", "starting_structure": "a calculated one from the Alexandria database"}, "ground_state": {"method": "r²SCAN+rVV10", "program": "dft", "energy_above_hull_meV_per_atom": 35, "magnetic_order": "ferromagnetic", "kind_of_order_is_decided_in_this_method": false}, "notes_on_the_results": {"notes": ["The plasma frequency is 2.55 eV along b, 2.44 at 9° from the normal to the bc plane and 2.36 at 9° from c, with a root mean square of 2.45.", "The resistivity times λ is 34.2 × 10⁻¹⁶ Ω m² along b, 34.5 normal to the bc plane and 36.7 along c, with a harmonic mean of 35.1.", "The mean plasma frequency is 2.20 eV for the majority spin and 1.07 eV for the minority spin, which add in squares. In these sums the two spins have 0.22 and 0.06 states per eV and atom, with root-mean-square velocities of 4.06 and 3.91 × 10⁵ m/s. With one relaxation time, the current's spin polarisation is 62%, in favour of the majority spin.", "The remaining notes are on the crystal's structure and ground state.", "The magnetic order is undecided, since the lowest states are too close to rank with confidence."]}, "run_times": {"this_property": ["r²SCAN+rVV10 single point with band energies, 11 runs (9 atoms, 540 k-points, spin-polarised): from 26 s (bands at 125 k-points) to 53 s (bands at 326 k-points) on 16 vCPUs, summing to 7.0 min.", "BoltzTraP2, band interpolation and Boltzmann transport, 4 runs (9 atoms, 11 bands): from 4 s (125 irreducible k-points) to 44 s (2,482 irreducible k-points) on 4 vCPUs (AMD EPYC), summing to 59 s.", "Together these used 1.9 vCPU-hours."]}}